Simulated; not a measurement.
{"material": "Al₀.₁₂₅Ga₀.₈₇₅N/GaN on GaN(10−10)", "family": "junctions of wurtzite nitrides and oxides", "design": {"substrate": "GaN", "face": "10-10", "first": "Al0.125Ga0.875N", "second": "GaN"}, "junction": "Al₀.₁₂₅Ga₀.₈₇₅N/GaN on GaN(10−10)", "substrate": "GaN", "face": "10-10", "method": "VASP. Each layer is strained to the substrate's lattice and relaxed in r²SCAN+rVV10. Its band edges are HSE06's, plus the shift that spin–orbit coupling gives the valence edge in r²SCAN. A superlattice of the two, relaxed in r²SCAN, lines them up. An alloy's conduction edge is the centre of its lowest unfolded valley.", "check_against_measurements": {"summary": "Against ten measured wurtzite junctions, all with GaN or ZnO as one side, changes in the barrier for holes were worse than predicting none. That comes from ScAlN on GaN, which missed a second-hand value (Jin et al., 2020, as quoted by Lonergan et al., 2026) by 0.79 eV. Our DFT code gives the same barrier within 0.01, and the cause is unchecked. Scandium was left out of these rules after that was seen. The other nine missed by 0.07 on average, where their measured barriers average only 0.11 and none is over 0.25, so they miss the bar too. Of four barriers for electrons, two came out at about half the measured value, and one at over twice it. Larger barriers are unchecked, and the gaps weren't scored.", "properties": {"barrier for electrons": {"bar": "missed, with only four measured junctions against the six needed, which were 0.18 eV off on barriers that average 0.33", "least_change_taken_as_resolved": "0.35 eV"}, "barrier for holes": {"bar": "missed, with an error in a change of 0.25 eV, or 0.09 without one junction with scandium, where predicting no change has 0.17 and the bar is half of that", "least_change_taken_as_resolved": "0.35 eV"}}, "failed": {"barrier for holes, counting one junction with scandium, which was then left out of the family": "an error in a change of 0.25 eV, against a bar of 0.09 and 0.17 for predicting no change"}}, "limits": "The atoms are at rest and the interfaces abrupt. Each layer is taken as coherent and uniform, whether or not it could be grown so. This method's gaps are mostly too small, by up to about 0.3 eV in cubic III–V compounds, 0.5 in cubic II–VI ones and 0.9 in ZnO, so it can close a narrow gap that is really open. An alloy's small cell can split its top valence bands without any strain, which lifts its valence edge. The small cell also mixes the valleys, so the conduction edge can lie 0.3 eV above the cell's lowest level, and is then uncertain by about 0.1.", "definition": "A barrier is the step in energy that a carrier meets in passing from the first layer into the second, as the mean of the superlattice's two interfaces. For electrons it is the second layer's conduction edge less the first's, and for holes the first layer's valence edge less the second's.", "barriers_eV": {"HSE06": {"electrons": -0.124, "holes": -0.069}, "HSE06 with spin–orbit coupling": {"electrons": -0.124, "holes": -0.072}}, "alignment_as_calculated": "of type I, with both carriers in the second layer, though its smaller barrier is near enough to zero for the method's error to change the type", "first_layer": {"material": "Al0.125Ga0.875N", "cell": "one special quasirandom structure of 32 atoms", "unstrained_a_by_Vegards_law_A": 3.172, "mean_strain_in_plane_percent": 0.41, "strain_along_growth_axis_percent": -0.27, "mean_tensile_stress_in_plane_GPa": 1.6, "mean_bond_lengths_A": {"Al–N": 1.899, "Ga–N": 1.949}, "band_gap_eV": {"HSE06": 3.417, "HSE06 with spin–orbit coupling": 3.418}, "HSE06_valleys_above_conduction_edge_eV": {"Γ": [0.0], "U": [2.02, 2.0, 2.02], "K": [2.81], "M": [3.0, 2.91, 3.0]}, "r2SCAN_splitting_of_top_two_valence_bands_by_strain_and_the_cells_low_symmetry_eV": 0.039, "structure_before_relaxing": {"cell_A": [[10.362, 0.0, 0.0], [0.0, 6.364, 0.0], [0.0, -3.182, 5.481]], "symbols": ["Al", "N", "Ga", "N", "Ga", "N", "Al", "N", "Ga", "N", "Ga", "N", "Ga", "N", "Ga", "N", "Ga", "N", "Ga", "N", "Ga", "N", "Ga", "N", "Ga", "N", "Ga", "N", "Ga", "N", "Ga", "N"], "positions_A": [[1.295, 0.0, 1.827], [3.238, 0.0, 1.827], [3.886, 1.591, 0.913], [0.648, 1.591, 0.913], [1.295, -1.591, 4.567], [3.238, -1.591, 4.567], [3.886, 0.0, 3.654], [0.648, 0.0, 3.654], [1.295, 3.182, 1.827], [3.238, 3.182, 1.827], [3.886, 4.773, 0.913], [0.648, 4.773, 0.913], [1.295, 1.591, 4.567], [3.238, 1.591, 4.567], [3.886, 3.182, 3.654], [0.648, 3.182, 3.654], [6.476, 0.0, 1.827], [8.419, 0.0, 1.827], [9.067, 1.591, 0.913], [5.829, 1.591, 0.913], [6.476, -1.591, 4.567], [8.419, -1.591, 4.567], [9.067, 0.0, 3.654], [5.829, 0.0, 3.654], [6.476, 3.182, 1.827], [8.419, 3.182, 1.827], [9.067, 4.773, 0.913], [5.829, 4.773, 0.913], [6.476, 1.591, 4.567], [8.419, 1.591, 4.567], [9.067, 3.182, 3.654], [5.829, 3.182, 3.654]]}, "structure_after_relaxing": {"cell_A": [[10.362, 0.0, 0.0], [0.0, 6.364, 0.0], [0.0, -3.182, 5.479]], "symbols": ["Al", "N", "Ga", "N", "Ga", "N", "Al", "N", "Ga", "N", "Ga", "N", "Ga", "N", "Ga", "N", "Ga", "N", "Ga", "N", "Ga", "N", "Ga", "N", "Ga", "N", "Ga", "N", "Ga", "N", "Ga", "N"], "positions_A": [[1.3, 0.0, 1.828], [3.205, -0.0, 1.865], [3.873, 1.584, 0.917], [0.676, 1.553, 0.935], [1.302, -1.588, 4.564], [3.26, -1.557, 4.544], [3.866, -0.0, 3.647], [0.67, 0.0, 3.615], [1.291, 3.182, 1.824], [3.24, 3.182, 1.824], [3.873, 4.78, 0.917], [0.676, 4.811, 0.935], [1.302, 1.588, 4.564], [3.26, 1.557, 4.544], [3.882, 3.182, 3.656], [0.654, 3.182, 3.659], [6.465, 0.0, 1.833], [8.416, -0.0, 1.826], [9.074, 1.586, 0.915], [5.827, 1.589, 0.917], [6.463, -1.582, 4.562], [8.422, -1.586, 4.563], [9.076, -0.0, 3.65], [5.769, 0.0, 3.653], [6.473, 3.182, 1.823], [8.431, 3.182, 1.82], [9.074, 4.778, 0.915], [5.827, 4.775, 0.917], [6.463, 1.582, 4.562], [8.422, 1.586, 4.563], [9.063, 3.182, 3.656], [5.836, 3.182, 3.656]]}}, "second_layer": {"material": "GaN", "cell": "four atoms", "unstrained_a_by_Vegards_law_A": 3.182, "mean_strain_in_plane_percent": 0.0, "strain_along_growth_axis_percent": -0.0, "mean_tensile_stress_in_plane_GPa": 0.0, "mean_bond_lengths_A": {"Ga–N": 1.947}, "band_gap_eV": {"HSE06": 3.224, "HSE06 with spin–orbit coupling": 3.222}, "HSE06_valleys_above_conduction_edge_eV": {"Γ": [-0.0], "U": [2.18, 2.18, 2.18], "K": [3.11], "M": [3.15, 3.15, 3.15]}, "r2SCAN_splitting_of_top_two_valence_bands_eV": 0.004, "structure_before_relaxing": {"cell_A": [[5.181, 0.0, 0.0], [0.0, 3.182, 0.0], [0.0, -1.591, 2.756]], "symbols": ["Ga", "N", "Ga", "N"], "positions_A": [[1.295, 0.0, 1.837], [3.238, 0.0, 1.837], [3.886, 1.591, 0.919], [0.648, 1.591, 0.919]]}, "structure_after_relaxing": {"cell_A": [[5.181, 0.0, 0.0], [0.0, 3.182, 0.0], [0.0, -1.591, 2.756]], "symbols": ["Ga", "N", "Ga", "N"], "positions_A": [[1.291, 0.0, 1.837], [3.243, 0.0, 1.837], [3.881, 1.591, 0.919], [0.652, 1.591, 0.919]]}}, "superlattice_before_relaxing": {"cell_A": [[10.362, 0.0, 0.0], [0.0, 6.364, 0.0], [0.0, 0.0, 21.981]], "symbols": ["Al", "N", "Ga", "N", "Ga", "N", "Al", "N", "Ga", "N", "Ga", "N", "Ga", "N", "Ga", "N", "Ga", "N", "Ga", "N", "Ga", "N", "Ga", "N", "Ga", "N", "Ga", "N", "Ga", "N", "Ga", "N", "Al", "N", "Ga", "N", "Ga", "N", "Al", "N", "Ga", "N", "Ga", "N", "Ga", "N", "Ga", "N", "Ga", "N", "Ga", "N", "Ga", "N", "Ga", "N", "Ga", "N", "Ga", "N", "Ga", "N", "Ga", "N", "Ga", "N", "Ga", "N", "Ga", "N", "Ga", "N", "Ga", "N", "Ga", "N", "Ga", "N", "Ga", "N", "Ga", "N", "Ga", "N", "Ga", "N", "Ga", "N", "Ga", "N", "Ga", "N", "Ga", "N", "Ga", "N", "Ga", "N", "Ga", "N", "Ga", "N", "Ga", "N", "Ga", "N", "Ga", "N", "Ga", "N", "Ga", "N", "Ga", "N", "Ga", "N", "Ga", "N", "Ga", "N", "Ga", "N", "Ga", "N", "Ga", "N", "Ga", "N"], "positions_A": [[1.3, -0.0, 1.828], [3.205, -0.0, 1.865], [3.873, 1.584, 0.917], [0.676, 1.553, 0.935], [1.302, 4.776, 4.564], [3.26, 4.807, 4.544], [3.866, -0.0, 3.647], [0.67, 0.0, 3.615], [1.291, 3.182, 1.824], [3.24, 3.182, 1.824], [3.873, 4.78, 0.917], [0.676, 4.811, 0.935], [1.302, 1.588, 4.564], [3.26, 1.557, 4.544], [3.882, 3.182, 3.656], [0.654, 3.182, 3.659], [6.465, -0.0, 1.833], [8.416, 6.364, 1.826], [9.074, 1.586, 0.915], [5.827, 1.589, 0.917], [6.463, 4.782, 4.562], [8.422, 4.778, 4.563], [9.076, 6.364, 3.65], [5.769, 0.0, 3.653], [6.473, 3.182, 1.823], [8.431, 3.182, 1.82], [9.074, 4.778, 0.915], [5.827, 4.775, 0.917], [6.463, 1.582, 4.562], [8.422, 1.586, 4.563], [9.063, 3.182, 3.656], [5.836, 3.182, 3.656], [1.3, 3.182, 7.308], [3.205, 3.182, 7.344], [3.873, 4.766, 6.396], [0.676, 4.735, 6.414], [1.302, 1.594, 10.043], [3.26, 1.625, 10.023], [3.866, 3.182, 9.126], [0.67, 3.182, 9.094], [1.291, 0.0, 7.303], [3.24, -0.0, 7.303], [3.873, 1.598, 6.396], [0.676, 1.629, 6.414], [1.302, 4.77, 10.043], [3.26, 4.739, 10.023], [3.882, 6.364, 9.135], [0.654, 0.0, 9.138], [6.465, 3.182, 7.312], [8.416, 3.182, 7.305], [9.074, 4.768, 6.394], [5.827, 4.771, 6.396], [6.463, 1.6, 10.041], [8.422, 1.596, 10.042], [9.076, 3.182, 9.13], [5.769, 3.182, 9.132], [6.473, 0.0, 7.302], [8.431, -0.0, 7.299], [9.074, 1.596, 6.394], [5.827, 1.593, 6.396], [6.463, 4.764, 10.041], [8.422, 4.768, 10.042], [9.063, 6.364, 9.135], [5.836, 0.0, 9.135], [1.291, 0.0, 12.795], [3.243, -0.0, 12.795], [3.881, 1.591, 11.877], [0.652, 1.591, 11.877], [1.291, 4.773, 15.551], [3.243, 4.773, 15.551], [3.881, 6.364, 14.632], [0.652, 0.0, 14.632], [1.291, 3.182, 18.307], [3.243, 3.182, 18.306], [3.881, 4.773, 17.388], [0.652, 4.773, 17.388], [1.291, 1.591, 21.062], [3.243, 1.591, 21.062], [3.881, 3.182, 20.144], [0.652, 3.182, 20.144], [1.291, 3.182, 12.795], [3.243, 3.182, 12.795], [3.881, 4.773, 11.877], [0.652, 4.773, 11.877], [1.291, 1.591, 15.551], [3.243, 1.591, 15.551], [3.881, 3.182, 14.632], [0.652, 3.182, 14.632], [1.291, 0.0, 18.307], [3.243, -0.0, 18.306], [3.881, 1.591, 17.388], [0.652, 1.591, 17.388], [1.291, 4.773, 21.062], [3.243, 4.773, 21.062], [3.881, 6.364, 20.144], [0.652, -0.0, 20.144], [6.472, 0.0, 12.795], [8.424, -0.0, 12.795], [9.062, 1.591, 11.877], [5.833, 1.591, 11.877], [6.472, 4.773, 15.551], [8.424, 4.773, 15.551], [9.062, 6.364, 14.632], [5.833, 0.0, 14.632], [6.472, 3.182, 18.307], [8.424, 3.182, 18.306], [9.062, 4.773, 17.388], [5.833, 4.773, 17.388], [6.472, 1.591, 21.062], [8.424, 1.591, 21.062], [9.062, 3.182, 20.144], [5.833, 3.182, 20.144], [6.472, 3.182, 12.795], [8.424, 3.182, 12.795], [9.062, 4.773, 11.877], [5.833, 4.773, 11.877], [6.472, 1.591, 15.551], [8.424, 1.591, 15.551], [9.062, 3.182, 14.632], [5.833, 3.182, 14.632], [6.472, 0.0, 18.307], [8.424, -0.0, 18.306], [9.062, 1.591, 17.388], [5.833, 1.591, 17.388], [6.472, 4.773, 21.062], [8.424, 4.773, 21.062], [9.062, 6.364, 20.144], [5.833, -0.0, 20.144]]}, "superlattice_after_relaxing": {"cell_A": [[10.362, 0.0, 0.0], [0.0, 6.364, 0.0], [0.0, 0.0, 21.981]], "symbols": ["Al", "N", "Ga", "N", "Ga", "N", "Al", "N", "Ga", "N", "Ga", "N", "Ga", "N", "Ga", "N", "Ga", "N", "Ga", "N", "Ga", "N", "Ga", "N", "Ga", "N", "Ga", "N", "Ga", "N", "Ga", "N", "Al", "N", "Ga", "N", "Ga", "N", "Al", "N", "Ga", "N", "Ga", "N", "Ga", "N", "Ga", "N", "Ga", "N", "Ga", "N", "Ga", "N", "Ga", "N", "Ga", "N", "Ga", "N", "Ga", "N", "Ga", "N", "Ga", "N", "Ga", "N", "Ga", "N", "Ga", "N", "Ga", "N", "Ga", "N", "Ga", "N", "Ga", "N", "Ga", "N", "Ga", "N", "Ga", "N", "Ga", "N", "Ga", "N", "Ga", "N", "Ga", "N", "Ga", "N", "Ga", "N", "Ga", "N", "Ga", "N", "Ga", "N", "Ga", "N", "Ga", "N", "Ga", "N", "Ga", "N", "Ga", "N", "Ga", "N", "Ga", "N", "Ga", "N", "Ga", "N", "Ga", "N", "Ga", "N", "Ga", "N"], "positions_A": [[1.298, 0.0, 1.836], [3.201, 0.0, 1.877], [3.869, 1.579, 0.925], [0.67, 1.549, 0.942], [1.299, 4.776, 4.564], [3.259, 4.807, 4.545], [3.865, -0.0, 3.654], [0.665, -0.0, 3.619], [1.288, 3.182, 1.823], [3.238, 3.182, 1.823], [3.869, 4.785, 0.925], [0.67, 4.815, 0.942], [1.299, 1.588, 4.564], [3.259, 1.557, 4.545], [3.88, 3.182, 3.655], [0.651, 3.182, 3.658], [6.459, -0.0, 1.831], [8.41, 6.364, 1.824], [9.071, 1.585, 0.912], [5.824, 1.588, 0.911], [6.46, 4.78, 4.562], [8.419, 4.778, 4.562], [9.071, 6.364, 3.649], [5.767, -0.0, 3.654], [6.469, 3.182, 1.818], [8.427, 3.182, 1.816], [9.071, 4.779, 0.912], [5.824, 4.776, 0.911], [6.46, 1.584, 4.562], [8.419, 1.586, 4.562], [9.059, 3.182, 3.653], [5.834, 3.182, 3.652], [1.298, 3.182, 7.3], [3.203, 3.182, 7.34], [3.871, 4.767, 6.397], [0.673, 4.736, 6.412], [1.301, 1.601, 10.033], [3.26, 1.629, 10.019], [3.865, 3.182, 9.12], [0.666, 3.182, 9.08], [1.289, 0.0, 7.303], [3.238, 0.0, 7.305], [3.871, 1.597, 6.397], [0.673, 1.628, 6.412], [1.301, 4.763, 10.033], [3.26, 4.735, 10.019], [3.881, 6.364, 9.136], [0.654, -0.0, 9.139], [6.462, 3.182, 7.313], [8.413, 3.182, 7.305], [9.071, 4.769, 6.394], [5.825, 4.771, 6.397], [6.461, 1.6, 10.045], [8.419, 1.597, 10.046], [9.073, 3.182, 9.13], [5.767, 3.182, 9.134], [6.472, 0.0, 7.305], [8.43, 0.0, 7.302], [9.071, 1.595, 6.394], [5.826, 1.593, 6.397], [6.461, 4.764, 10.045], [8.419, 4.767, 10.046], [9.061, 6.364, 9.14], [5.834, -0.0, 9.139], [1.294, -0.0, 12.788], [3.247, -0.0, 12.782], [3.884, 1.597, 11.869], [0.658, 1.594, 11.87], [1.293, 4.773, 15.551], [3.245, 4.774, 15.549], [3.883, 6.364, 14.625], [0.658, -0.0, 14.629], [1.292, 3.182, 18.315], [3.244, 3.182, 18.31], [3.882, 4.773, 17.387], [0.655, 4.771, 17.39], [1.291, 1.585, 21.073], [3.243, 1.588, 21.065], [3.882, 3.182, 20.149], [0.656, 3.182, 20.158], [1.294, 3.182, 12.796], [3.245, 3.182, 12.796], [3.884, 4.767, 11.869], [0.658, 4.77, 11.87], [1.293, 1.591, 15.551], [3.245, 1.59, 15.549], [3.884, 3.182, 14.632], [0.655, 3.182, 14.633], [1.292, -0.0, 18.307], [3.244, 0.0, 18.305], [3.882, 1.591, 17.387], [0.655, 1.593, 17.39], [1.291, 4.779, 21.073], [3.243, 4.776, 21.065], [3.883, 6.364, 20.142], [0.652, -0.0, 20.143], [6.478, -0.0, 12.797], [8.43, 0.0, 12.796], [9.066, 1.593, 11.879], [5.836, 1.592, 11.884], [6.474, 4.774, 15.551], [8.427, 4.774, 15.551], [9.067, 6.364, 14.633], [5.835, -0.0, 14.632], [6.474, 3.182, 18.305], [8.426, 3.182, 18.306], [9.065, 4.773, 17.387], [5.834, 4.773, 17.387], [6.473, 1.59, 21.059], [8.427, 1.59, 21.058], [9.064, 3.182, 20.143], [5.835, 3.182, 20.142], [6.476, 3.182, 12.801], [8.428, 3.182, 12.799], [9.066, 4.771, 11.879], [5.836, 4.772, 11.884], [6.474, 1.59, 15.551], [8.427, 1.59, 15.551], [9.066, 3.182, 14.635], [5.836, 3.182, 14.636], [6.473, -0.0, 18.304], [8.425, 0.0, 18.303], [9.065, 1.591, 17.387], [5.834, 1.591, 17.387], [6.473, 4.774, 21.059], [8.427, 4.774, 21.058], [9.063, 6.364, 20.139], [5.835, -0.0, 20.14]]}, "run_times": ["r²SCAN+rVV10 relaxation of a strained layer in VASP, 2 runs (4 to 32 atoms): 87 to 1,357 s each on 16 vCPUs (AMD EPYC, Intel Xeon).", "r²SCAN and HSE06 levels of a strained layer in VASP, 2 runs (4 to 32 atoms): 257 to 2,131 s each on 16 vCPUs (AMD EPYC).", "r²SCAN levels of a strained layer, without and with spin–orbit coupling, in VASP, 2 runs (4 to 32 atoms): 47 to 1,499 s each on 16 vCPUs (AMD EPYC, Intel Xeon).", "r²SCAN relaxation of the superlattice in VASP (128 atoms): 1,210 s on 60 vCPUs (Intel Xeon)."]}